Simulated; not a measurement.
{"formula": "ZrCu2", "space_group": "Cmcm", "property": "optical response and colour of a metal", "method": {"name": "r²SCAN", "program": "dft", "known_error": "In our tests on 21 metals, its reflectance near 633 nm missed the measured one by 4 percentage points in the median, but by 19 to 28 in copper, TiN and AuAl₂, and in an earlier test by 38 in VN."}, "notes": ["The spectrum is that of independent particles, without local fields or spin–orbit coupling. The free electrons' damping isn't calculated, but taken as 0.1 eV. The transitions between bands are smeared by 0.1 eV, and their lifetimes, which would smooth peaks and dips, are left out.", "A reflectance is a flat surface's at normal incidence, and the colour is that of its mirror reflection in daylight. They and ε are means over polarisations. The film is free-standing and has that mean ε, and the sunlight is AM1.5G. The sphere is far smaller than the wavelength, and a value for a range is a mean over photon energy.", "r²SCAN puts the filled d bands of Cu too high, so any transitions from them begin too low, in a true metal by some tenths of an eV.", "The lowest plasmon is taken as the first energy at which ε₁ rises through zero with an ε₂ under 2, or under 5 if that zero is sharp. The strongest peak of energy loss can lie far higher. Over 8 eV ε₁ often grazes zero, so the plasmon can be many eV wide, and another zero could have counted. Its energy hasn't been tested against measurement."], "caution": "The crystal's structure or ground state is in some doubt; see the notes after the results.", "values": {"unscreened_plasma_energy_of_free_electrons_eV": 2.41, "least_unscreened_plasma_energy_over_polarisations_eV": 1.56, "polarisation_of_plasmon_and_onset": "along c", "lowest_plasmon_eV": 14.22, "interband_onset_eV": null, "reflectance_percent": {"450 nm": 49, "550 nm": 55, "633 nm": 59, "650 nm": 59}, "permittivity_at_633_nm": {"ε1": -0.64, "ε2": 28}, "interband_ε2": {"0.5 eV": 49, "0.75 eV": 36, "1 eV": 34, "1.25 eV": 30, "1.5 eV": 28, "2 eV": 26, "3 eV": 12, "5 eV": 12}, "plasmonic_quality_−ε1/ε2_at_633_nm": 0.02, "colour_CIELAB": {"L*": 79, "a*": 0, "b*": 5, "C*": 5}, "sunlight_absorbed_by_an_opaque_piece_percent": 44, "daylight_through_a_10_nm_film_percent": 20, "width_of_hyperbolic_range_eV": 0.0, "absorption_of_a_small_sphere_in_water_um2_per_um3": {"400 to 700 nm": 15, "700 to 1350 nm": 4.0}, "mean_interband_ε2_from_800_to_2500_nm": 34}, "structure": {"cell": {"a": 8.466, "b": 4.687, "c": 4.593}, "sites": [["Zr", "4c", 0, 0.2308, 0.25], ["Cu", "8g", 0.1815, 0.7077, 0.25]], "relaxed_in": "r²SCAN", "starting_structure": "a calculated one from the Materials Project"}, "ground_state": {"method": "r²SCAN", "program": "dft", "energy_above_hull_meV_per_atom": 66, "magnetic_order": "none"}, "notes_on_the_results": {"notes": ["The free electrons' plasma energy is 2.41 eV (1.6 along a, 2.4 along b and 3.1 along c). The plasmon is given for light polarised along c, where the crystal conducts best. That polarisation's ε₁ first rises through zero at 0.79 eV, but with an ε₂ of 34 that is too damped to count as a plasmon. The lowest zero that is sharp, or has little loss, is the plasmon at 14.22 eV.", "For light polarised along c, the ε₂ of the transitions between bands is already over 1 at 0.3 eV, the lowest energy that is looked at, so no onset is given. A clear window, in which it stays under 1 just above the plasmon, is looked for only where the plasmon lies under 5 eV.", "At 633 nm, by axis, ε is 0.83 + 40i along a, −1.5 + 23i along b and −1.2 + 20i along c. Depending on the polarisation, it reflects 64% along a, 57% along b and 55% along c, a contrast of 9 points.", "The absorption of a small sphere of it in water has no strong, clear peak between 0.5 and 5 eV, but rises to 44 μm² per μm³ by 5 eV. The sphere's plasmon needs ε₁ near −3.5 and a small ε₂.", "From 2.16 eV to 3.20 eV, ε₁ is negative for one polarisation and positive for another, and that is the widest of several such stretches. But to count as hyperbolic it has to be larger in size than ε₂ in both, and no such range is 0.05 eV wide. Within that stretch it comes nearest at 2.84 eV, where ε is −5.7 + 9.9i along a, 2.2 + 13i along b and 4.3 + 13i along c.", "The remaining notes are on the crystal's structure and ground state.", "Another structure of this formula, one from Alexandria in space group P6/mmm, lies 43 meV per atom below the crystal."]}, "run_times": {"this_property": ["r²SCAN single point with independent-particle optics (6 atoms, 672 k-points, 336-point k-mesh for the optics, 90 bands, k·p interpolation between the k-points): 68 s on 4 vCPUs (Intel Xeon)."]}}